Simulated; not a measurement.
{"formula": "SnSeS", "space_group": "P3m1", "property": "point defect", "of": {"defect": "Se on Sn's site"}, "method": {"name": "r²SCAN+rVV10 supercell at one k-point, searched from several starting structures in PBEsol, corrected for its size, and set against HSE06's band edges", "program": "VASP 6.6.1, with our DFT code for the band edges and the permittivity, and pydefect 0.10.1 for the correction"}, "notes": ["Charges from +2 to 0 were calculated, in a supercell of 54 atoms whose images lie 11.2 Å apart. There, at one mean-value k-point, away from Γ, VASP relaxed ten defect structures with PBEsol, and then, with r²SCAN+rVV10, the best at each charge that the defect held. A relaxation stops, often at its first step in the second functional, once it is predicted to gain under 4 meV more in the first or 8 meV in the second, and that gain is counted. One that runs out of steps may have up to 50 meV left. The size correction (after Kumagai and Oba) uses a static permittivity of 6.7 to 19.0 by axis.", "Only the nearest neighbours are listed, so longer bonds may be left out.", "The remaining notes are on the crystal's structure and ground state.", "The gap in r²SCAN+rVV10 is typically 20 to 30% too narrow, by our tests.", "With spin–orbit coupling a gap in r²SCAN+rVV10 is usually too narrow, so it needn't be nearer the real one than the gap without."], "caution": "Some of these results are doubtful; see the notes after them.", "structure": {"cell": {"a": 3.744, "c": 6.097}, "sites": [["Sn", "1a", 0, 0, 0], ["Se", "1b", "1/3", "2/3", 0.2611], ["S", "1c", "2/3", "1/3", 0.7624]], "relaxed_in": "r²SCAN+rVV10", "starting_structure": "a calculated one from the Materials Project"}, "values": {"host_band_gap_eV": 1.62, "stable_charges": [0], "further_charges_may_be_stable": true, "transition_levels": [], "formation_energy_with_fermi_level_at_valence_band_top_eV": {"0": 0.75}, "formation_energy_with_fermi_level_in_mid_gap_eV": 0.75, "growth_for_these_energies": {"favours_the_defect": "most", "chemical_potentials_from_elements_at_0_K_eV": {"Se": 0.0, "Sn": -1.33}, "in_equilibrium_with": ["the phases into which the crystal would decompose, in its place", "elemental Se", "solid SnSe₂ from the Materials Project"]}, "opposite_growth": {"chemical_potentials_from_elements_at_0_K_eV": {"Se": -0.37, "Sn": -0.58}, "in_equilibrium_with": ["the phases into which the crystal would decompose, in its place", "solid SnSe₂ from the Materials Project", "solid SnSe from the Materials Project"], "adds_to_formation_energy_eV": 1.12}}, "ground_state": {"method": "r²SCAN+rVV10", "program": "our DFT code", "energy_above_hull_meV_per_atom": 14, "magnetic_order": "none"}, "notes_on_the_results": {"notes": ["Aligned by the mean electrostatic potential, HSE06's valence-band top lies 0.24 eV below r²SCAN+rVV10's, and its conduction-band bottom 0.18 eV above r²SCAN+rVV10's, whose gap is 1.20 eV with the supercell's settings. These values leave out spin–orbit coupling, which narrows the ground state's gap by 0.12 eV. Unless it is said below, a deep level stays put while those edges move, so its depth changes by that edge's shift.", "The defect is neutral at every Fermi level, with no level in the gap.", "At a charge of 0, it has 3 Se at 2.58 Å and 3 S at 2.68 Å, where Sn had 3 S at 2.60 Å and 3 Se at 2.68 Å.", "These energies put the crystal 14 meV per atom above its competing phases of other formulas, which is within the functional's error, so it is taken as level with them, which narrows the chemical potentials' range or fixes them.", "No run was made at a negative charge, since the search stops where PBEsol shows no level of the defect's own for more electrons, so such a state isn't ruled out.", "The remaining notes are on the crystal's structure and ground state.", "Another structure of this formula, one from OQMD in space group Pmn2_1, lies 9 meV per atom below the crystal."], "on_the_method": {"known_error": "This sort of defect wasn't checked systematically, but donors' levels deeper than 0.1 eV were 0.4 eV from measured ones on average, and anion vacancies' 0.6 eV; formation energies were 0.5 eV off for Schottky and Frenkel pairs, nearly all in halides, and a like calculation of neutral oxygen vacancies was 0.8 eV off."}}, "run_times": {"this_property": ["Our DFT code, r²SCAN single point, 2 runs (3 atoms): 6 s (144 k-points) and 11 s (600 k-points) on 4 vCPUs (AMD EPYC).", "Our DFT code, r²SCAN single point with band energies, 3 runs (3 atoms, 144 k-points): from 6 s (bands at 35 k-points) to 8 s (bands at 127 k-points) on 4 vCPUs (AMD EPYC), summing to 20 s.", "Our DFT code, HSE06 single point with band energies (3 atoms, 243 k-points, bands at 5 k-points): 41 s on 16 vCPUs (Intel Xeon).", "Our DFT code, r²SCAN single point with band energies (3 atoms, 288 k-points, bands at 4 k-points): 4 s on 4 vCPUs (Intel Xeon).", "Our DFT code, r²SCAN DFPT Γ-point phonons, permittivity and Born charges with their ground state (3 atoms, 243 k-points, further k-points of its own for the field's response): 44 s on 4 vCPUs (Intel Xeon).", "pydefect, finite-size charge corrections, 5 runs: 2 to 3 s each on 4 vCPUs (AMD EPYC), summing to 13 s.", "Its runs, timed or not, include those on the perfect crystal, and any on an element, but not those behind its hull of competing phases."]}}